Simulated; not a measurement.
{"film": "amorphous In–Ga–Zn oxide (In:Ga:Zn = 1:3:2)", "defect": "an oxygen vacancy", "series": "Oxygen vacancies in amorphous In–Ga–Zn oxide (In:Ga:Zn = 1:3:2), from site to site", "method": "Plane-wave PAW DFT in our DFT code, at the one k-point (¼, ¼, ¼) and at the film's own fixed lattice. r²SCAN found the structures, with the middle of a smooth cutoff at 330 eV in the searches and then at 540 eV. HSE06, DD-PBE0 and HISS are single points at those structures, at 510 eV. DD-PBE0 has 1/ε∞ = 0.294 of exact exchange, by the film's calculated ε∞, and HISS is a double range-separated hybrid. An even number of electrons was relaxed without spin, and then tested for a lower magnetic state in r²SCAN, but in the hybrids only at saddles with a narrow gap. \"HSE06, relaxed\" is no single point, but has each structure converged again in HSE06. At each charge DFT relaxed starting structures about the site, and for a full shell that stayed there a learned potential proposed more. The lowest form at the site was taken, which needn't be the lowest in the cell. Where hops were searched, it then settled, step by step, into any lower minimum that it reaches with its electrons kept, either over less than 0.2 eV or, if that minimum is no hop away, by a way no higher than its lowest hop. Values are for the settled form unless they say otherwise. A vacancy lies at that O site of the perfect film which is left over when all O are matched to those by the least movement, so it can move while trapped electrons stay on some of the same metals. An ionised one often settles at another site, and its main level then includes that move. Annealing, which wasn't done, would let an ionised one find lower sites and the glass close up further about it, and so raise its levels. A formation energy has the Fermi level at the conduction edge, counts O from ½O₂ and H from ½H₂ at rest, and has Kumagai and Oba's correction for a charge's images. A level (q/q′) is the Fermi level at which those charges tie. Levels are counted from the same method's conduction edge in the perfect cell, with its atoms at rest, so a negative one is in the gap and a positive one in the band. That edge is at Γ, from a 2×2×2 mesh. Electrons that spread over more than a quarter of the atoms are the band's, and give no value. Atoms' shares and charges, lengths and harmonic wavenumbers are r²SCAN's. A free energy adds the ideal gas and three modes for each atom that comes or goes, and no other change in the film's vibrations or edges. To see whether the glass itself had relaxed, each full shell's form was undone, with any missing O put back in the best of up to 25 holes. A form one hop away wasn't, and may include such a gain. It's the end of one of the lowest few hops, and others may end lower. In, Ga and Zn count as bonded to O within 2.65, 2.35 and 2.5 Å, and to H within 2.45, 2.2 and 2.25. A bond to O is broken or made if it passes that by 0.15 Å on both sides. Coordinates are in Å from the O, the vacant site, the H or the middle of two H.", "film's_making": "The film is modelled by 8 cubic, periodic and stoichiometric cells of 168 atoms, with no surface and no hydrogen of their own. A learned potential cooled each from a melt, at 10 K/ps from 1,900 to 700 K, at no pressure. r²SCAN relaxed the cells to zero pressure, though a cube keeps a shear stress of about 1 GPa, and aged them: it put a vacancy (neutral, and +2) or a proton at each O, or a hydride beside each metal atom, relaxed, undid that and relaxed again, and kept any form that was over 0.04 eV lower with no O–O or metal–metal bond. A wider search can still find lower ones. A sputtered or ALD film isn't made so, and its structure may differ.", "known_errors": "At 34 sites r²SCAN's search was repeated with twice the effort and another seed. Of their 60 forms, 49 kept their energy within 0.05 eV. Seven came out lower, by up to 0.4 eV (about 30% of r²SCAN's gap), and four higher, by up to 0.75. Forms in five compositions were relaxed again in cells eight times as large, in r²SCAN at the lower cutoff and with no new search. Some bare vacancies then gave their electrons to the band, and fell by 0.4 to 1.5 eV (30% of r²SCAN's gap or more), so the small cell can hold forms that a film wouldn't. They were all three neutral ones whose filled level lay within 0.3 eV of the conduction edge, three of 13 from there to 0.7, and seven of nine at +1 within 0.6, but none of 13 deeper forms. With electrons kept at the defect, 39 levels moved by 0.05 eV (root mean square; 4% of that gap), and 81 formation energies by 0.06, but 20 others, in which more than five atoms move over 0.5 Å, by 0.18 (15%). At the same structures, 16 r²SCAN levels differed in VASP by 0.04 eV, and 40 formation energies by 0.07 (root mean squares; 3 and 5% of the gap). From each method's conduction edge, 29 levels lay on average 0.57 eV higher in r²SCAN than in the RPA with G₀W₀'s edge, and 0.40 higher in HSE06 (19 and 14% of G₀W₀'s gap). DD-PBE0's and HISS's differed from the RPA's by 2 and 5% of it (root mean squares), though their gaps are 17% wider. Where the ionised vacancy barely stays at its site, how far it settles depends on the search. ", "lab_check": "We found no measured thermodynamic level or formation energy of this defect in an amorphous film, so those and their trends with composition are unchecked. In crystalline ZnO, each method makes the vacancy deep, with no stable +1 charge, as is observed. Its filled level's depth there was 32% (1.0 eV) less than its absorption peak's energy in HSE06, which misses our bar of 0.8 eV, and 9 to 11% less in DD-PBE0 and HISS. With no bar set, 53 neutral vacancies' filled levels in amorphous InGaZnO₄ were compared with the mean optical depths of states in two sorts of transistor, which were put down to vacancies only by comparison with DFT. On average HSE06's were 17 and 31% too shallow, DD-PBE0's 36 and 13% too deep, and HISS's within 15%. HSE06's gap of amorphous InGaZnO₄ is 21% under measured ones, and DD-PBE0's and HISS's are 8 to 9% over.", "cell": {"atoms": "In12 Ga36 Zn24 O96", "side_Å": 12.82, "film's_density_g/cm³": 5.48}, "site": "cell 1, site 87 (In2GaZn), an O that was chosen at random, apart from its cell's others", "that_O_in_the_perfect_film": {"its_metals_(and_how_many_O_each_has)": "Ga at 2.02 Å (6 O), In at 2.06 Å (5 O), In at 2.08 Å (5 O), Zn at 2.31 Å (5 O)", "Bader_charge_e": -1.26, "electron's_potential_energy_over_the_mean_at_O_eV": 0.2, "atoms_within_3.5_Å_xyz": "O 0.00 0.00 0.00; Ga -0.87 -1.58 -0.92; In 0.93 1.55 -0.97; In 1.33 -1.26 0.98; Zn -1.88 0.16 1.34; O -2.51 -0.88 -0.24; O -0.42 -2.56 0.74; O 0.89 -1.90 -1.71; O -0.42 0.81 2.61; O -0.85 2.34 -1.55; O 2.87 0.49 0.43; O -1.06 -0.27 -2.86; O 1.63 0.83 -2.86"}, "cell's_gap_eV": {"r²SCAN": 1.62, "HSE06": 2.77, "DD-PBE0": 3.9, "HISS": 3.68, "HSE06, relaxed": 2.83}, "calculated_static_permittivity_in_the_correction": 11.3, "charges": [{"charge": "+2", "starting_structures": "26", "film's_change": {"furthest_move": "In by 1.64 Å", "move_over_0.5_Å": "1 In", "bonds_broken": "1 Zn–O", "bonds_made": "3 In–O"}, "atoms_within_3.5_Å_xyz": "In 1.46 -1.11 1.04; Ga -0.87 -1.67 -1.04; O -0.29 0.65 2.27; O -0.25 -2.28 0.65; O -2.31 -0.71 -0.32; Zn -2.08 0.09 1.44; O 0.90 -1.76 -1.73; O 2.79 0.51 0.53; O -0.97 2.35 -1.44; O -1.10 -0.31 -2.83", "formation_energy_eV": {"r²SCAN": 3.51, "HSE06": 3.75, "DD-PBE0": 4.73, "HISS": 4.72, "HSE06, relaxed": 3.84}, "of_which_the_images'_correction_in_r²SCAN_eV": 0.45, "a_lower_form_one_hop_away": {"hop": "the vacancy moves", "barrier_in_r²SCAN_eV": 0.49, "formation_energy_eV": {"r²SCAN": 3.31, "HSE06": 3.59, "DD-PBE0": 4.58, "HISS": 4.58, "HSE06, relaxed": 3.65}}}, {"charge": "+1", "starting_structures": "3, of which 2 gave electrons to the conduction band", "trapped_electrons": {"of_the_highest_filled_level": "In with 4 O has 27% (and gains 0.40 e), In with 4 O has 10% (and gains 0.18 e)", "closest_of_those_metals": "In–In at 3.29 Å, against 3.45 in the perfect film"}, "film's_change": {"furthest_move": "O by 0.34 Å", "bonds_broken": "1 Zn–O"}, "trapped_electrons'_Kohn–Sham_level_eV": {"r²SCAN": -0.94, "HSE06": -1.55, "DD-PBE0": -2.54, "HISS": -2.09, "HSE06, relaxed": -1.58}, "formation_energy_eV": {"r²SCAN": 3.67, "HSE06": 3.7, "DD-PBE0": 4.25, "HISS": 4.39, "HSE06, relaxed": 3.74}, "of_which_the_images'_correction_in_r²SCAN_eV": 0.14}, {"charge": "0", "starting_structures": "32, of which 5 gave electrons to the conduction band", "trapped_electrons": {"of_the_highest_filled_level": "In with 3 O has 23% (and gains 0.65 e), In with 4 O has 14% (and gains 0.42 e)", "closest_of_those_metals": "In–In at 2.91 Å, against 3.45 in the perfect film"}, "film's_change": {"furthest_move": "O by 0.34 Å"}, "atoms_within_3.5_Å_xyz": "In 0.94 1.25 -0.93; In 1.34 -1.00 0.87; Ga -0.90 -1.78 -0.98; O -2.27 -0.66 -0.33; Zn -2.08 0.13 1.44; O -0.37 -2.44 0.70; O -0.44 0.77 2.42; O 0.80 -1.88 -1.79; O -0.78 2.24 -1.54; O -1.08 -0.30 -2.95; O 3.16 0.48 0.51; O 1.59 0.80 -2.96", "trapped_electrons'_Kohn–Sham_level_eV": {"r²SCAN": -0.93, "HSE06": -1.59, "DD-PBE0": -2.58, "HISS": -2.12, "HSE06, relaxed": -1.66}, "formation_energy_eV": {"r²SCAN": 3.1, "HSE06": 2.78, "DD-PBE0": 2.83, "HISS": 3.07, "HSE06, relaxed": 2.78}}], "level_(+2/0)_from_the_conduction_edge_eV": {"r²SCAN": -0.2, "HSE06": -0.49, "DD-PBE0": -0.95, "HISS": -0.82, "HSE06, relaxed": -0.53}, "that_level_with_the_lower_forms_one_hop_away_eV": {"r²SCAN": -0.11, "HSE06": -0.41, "DD-PBE0": -0.87, "HISS": -0.75, "HSE06, relaxed": -0.43}, "stable_charge_at_the_conduction_edge,_before_any_hop": {"r²SCAN": "0", "HSE06": "0", "DD-PBE0": "0", "HISS": "0", "HSE06, relaxed": "0"}, "those_methods_agree_on_it": true, "levels_with_every_charge_at_the_chosen_site_eV": {"(+2/+1)": {"r²SCAN": 0.16, "HSE06": -0.05, "DD-PBE0": -0.48, "HISS": -0.32, "HSE06, relaxed": -0.09}, "(+1/0)": {"r²SCAN": -0.57, "HSE06": -0.93, "DD-PBE0": -1.42, "HISS": -1.32, "HSE06, relaxed": -0.96}}, "correlation_energy_U_there,_the_second_electron's_level_less_the_first's_eV": {"r²SCAN": -0.73, "HSE06": -0.88, "DD-PBE0": -0.93, "HISS": -1.0, "HSE06, relaxed": -0.87}, "note_on_the_runs": "A run of rough relaxations has up to four, with the time of all and the steps of the longest.", "run_times": ["rough r²SCAN relaxations of a search, in our DFT code, 20 runs (167 to 168 atoms): 51 to 352 s each on 8 vCPUs (AMD EPYC).", "relaxations with a learned potential, and not DFT, 2 runs (167 atoms): 6 to 7 s each on one shared H100.", "r²SCAN relaxation and single point, in our DFT code, 3 runs (167 atoms): 154 to 536 s each on 8 vCPUs (AMD EPYC).", "single points in HSE06, DD-PBE0, HISS, with the search for lower states, in our DFT code, 4 runs (167 to 168 atoms): 37 to 134 s each on one H200.", "HSE06 relaxation and single point, in our DFT code, 4 runs (167 to 168 atoms): 20 to 59 s each on one H200.", "rough r²SCAN relaxations of a search, in our DFT code (167 atoms): 340 s on 4 vCPUs (Intel Xeon).", "the molecule O₂ in each method, in our DFT code (2 atoms): 68 s on one H200.", "r²SCAN force constants by finite differences, in our DFT code (168 atoms): 216 s on 8 vCPUs (AMD EPYC).", "rough r²SCAN relaxations of a search, in our DFT code (168 atoms): 8 s on one H200.", "r²SCAN relaxation and single point, in our DFT code (168 atoms): 15 s on one H200.", "single points in r²SCAN, HSE06, DD-PBE0, HISS, with the search for lower states, in our DFT code (168 atoms): 123 s on one H200.", "single points in HSE06, with the search for lower states, in our DFT code (168 atoms): 35 s on one H200."]}